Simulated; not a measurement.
{"formula": "InSnAsSe", "space_group": "P3m1", "property": "Raman spectrum", "method": {"name": "harmonic modes at Γ, from force constants by displacements in r²SCAN+rVV10, and Born charges and Raman tensors by perturbation theory in r²SCAN, with Placzek's formula for a powder's areas at 532 nm and 300 K, off resonance", "program": "The DFT code, with our own scripts for the modes, their symmetries and their areas", "known_error": "In our tests on 40 insulators, half of 110 measured Raman lines were met within 1.4%, and nine in ten within 7%."}, "notes": ["Strongest means of largest area. Widths aren't calculated, and a narrow line may stand taller.", "Only a few kinds of bond are examined in naming a mode's motion, so it may also stretch others.", "Polar modes are given at their transverse frequencies, with only the Raman area that is scattered within about 15 cm⁻¹ of those. Their longitudinal and oblique waves scatter at other frequencies, and are left out of the lines, the total and the shares.", "Stability away from Γ wasn't calculated.", "The values leave out spin–orbit coupling."], "caution": "Some of these results are doubtful; see the notes after them.", "values": {"lines_allowed_by_symmetry": 6, "strongest_line_cm-1": null, "strongest_line_percent_of_area": null, "strongest_line_efficiency_1e-9_per_cm_per_sr": null, "total_efficiency_1e-9_per_cm_per_sr": null, "lines": [{"frequency_cm-1": 41, "symmetry": "E", "area_percent_of_strongest": null, "kinetic_energy_and_motion": "In 32%, Sn 32%, As 18%"}, {"frequency_cm-1": 112, "symmetry": "A1", "area_percent_of_strongest": null, "kinetic_energy_and_motion": "Se 39%, As 28%, Sn 20%"}, {"frequency_cm-1": 175, "symmetry": "E", "area_percent_of_strongest": null, "kinetic_energy_and_motion": "Se 61%, In 38%; stretches In–Se"}, {"frequency_cm-1": 195, "symmetry": "A1", "area_percent_of_strongest": null, "kinetic_energy_and_motion": "In 41%, Se 36%, As 19%"}, {"frequency_cm-1": 216, "symmetry": "E", "area_percent_of_strongest": null, "kinetic_energy_and_motion": "As 62%, Sn 38%; stretches Sn–As"}, {"frequency_cm-1": 232, "symmetry": "A1", "area_percent_of_strongest": null, "kinetic_energy_and_motion": "Sn 45%, As 34%, In 16%"}], "optical_modes_by_where_symmetry_allows_them": {"Raman and infrared": "3A1 + 3E"}, "mean_electronic_permittivity": 11.1}, "structure": {"cell": {"a": 4.059, "c": 8.163}, "sites": [["In", "1a", 0, 0, 0], ["Sn", "1a", 0, 0, 0.3441], ["As", "1b", "1/3", "2/3", 0.4923], ["Se", "1c", "2/3", "1/3", 0.8485]], "relaxed_in": "r²SCAN+rVV10", "starting_structure": "a calculated one from the Alexandria database"}, "ground_state": {"method": "r²SCAN+rVV10", "program": "dft", "energy_above_hull_meV_per_atom": 67, "magnetic_order": "none"}, "notes_on_the_results": {"notes": ["In r²SCAN+rVV10 the least direct gap is only 0.46 eV, under our limit of 0.7 eV, below which a response of third order depends strongly on the gap, and may not be converged. So the lines' areas are unsettled, and nothing that rests on them counts as a value.", "Its lines under 50 cm⁻¹ aren't counted among the strongest, in the shares or in the efficiencies. They lie close to the laser's own line, and their areas go nearly as the inverse square of an unsure frequency. As calculated, and in percent of the strongest line above 50 cm⁻¹, the area is 78 at 41 cm⁻¹.", "By the unsettled areas, the line of largest area above 50 cm⁻¹, at 112 cm⁻¹ and of symmetry A1, has an efficiency of 43624 × 10⁻⁹ per cm and steradian, and 75% of the area of all the transverse lines above 50 cm⁻¹. Together, they have 57981 × 10⁻⁹ per cm and steradian.", "In the vibration at 112 cm⁻¹, with the largest move of an atom taken as 0.1 Å, the first-order changes of length include +0.02 Å for In–Se (2.65 Å long) and +0.11 Å for In–Sn (2.81 Å long).", "With a least direct gap of only 0.46 eV in r²SCAN+rVV10, the Raman strengths are rough, and in our test a gap of 1.2 eV gave ZnO the wrong strongest line. They grow fast as a gap narrows, so any error in the gap shows in them, and a laser of 2.33 eV that is near the real gap, or above it, gives other strengths, by resonance.", "The remaining notes are on the crystal's structure and ground state.", "In r²SCAN+rVV10, a gap as narrow as this crystal's is often half the real one, or less."]}, "run_times": {"this_property": ["r²SCAN+rVV10 finite-difference Γ-point phonons with their ground state (4 atoms, 405 k-points): 38 s on 16 vCPUs (Intel Xeon).", "r²SCAN DFPT permittivity and Born charges with their ground state (4 atoms, 405 k-points, 567-point k-mesh for the density and further k-points of its own for the field's response): 77 s on 16 vCPUs (Intel Xeon).", "r²SCAN DFPT Raman tensors and χ⁽²⁾ with their ground state (4 atoms, 108 k-points, 864-point k-mesh for the density and further k-points of its own for the field's response): 6.4 min on 16 vCPUs (Intel Xeon).", "Together these used 2.2 vCPU-hours."]}}